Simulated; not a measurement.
{"reaction": "Hf(NMe2)4(AsH3) → Hf(NMe2)4 + AsH3", "what": "Loss of AsH3 from (arsine)tetrakis(dimethylamido)hafnium as a neutral molecule, in the gas", "ligands": {"NMe2": "dimethylamido", "AsH3": "arsine"}, "about": "Each species is calculated as one uncharged molecule in vacuum, in its lowest form found, whatever its form in a real solid, liquid or vapour. Molecules are chosen to fill series, and some have never been made.", "series": ["Loss of AsH3 from M(NMe2)4(AsH3) as a neutral molecule, in the gas", "Loss of L from Hf(NMe2)4L as a neutral molecule, in the gas", "Loss of AsH3 from Hf(AsH3)Z4 as a neutral molecule, in the gas"], "method": {"program": "The DFT code, in Gaussian basis sets, with all electrons and scalar relativity (X2C).", "structures": "Shapes, conformers and spins were searched with the learned potential OrbMol-v2. The lowest few of each spin were then relaxed in PBE0-D3(BJ), which also gave the harmonic vibrations. That used x2c-TZVPPall on C and H, and the energies' basis on other atoms.", "energies": "Single points on those structures, each with a search for lower electronic states, in x2c-TZVPPall (quadruple zeta from K on) with added diffuse functions, and with no counterpoise correction. Open shells are unrestricted, and so is a singlet where that lowers it. Each species has the spin that is lowest in ωB97M-V, which is the main method. ωB97M(2) is a double hybrid.", "CCSD(T)": "On restricted Hartree–Fock orbitals, in x2c-TZVPPall, plus MP2's change on going to x2c-QZVPPall with added diffuse functions. Hf to Hg instead have cc-pwCVTZ-PP and cc-pwCVQZ-PP, with core potentials. The valence is correlated, with any shells just under it, and the rest is frozen. It isn't extrapolated to a complete basis.", "thermal_terms": "An ideal gas at 1 bar, of rigid rotors with PBE0-D3(BJ)'s unscaled harmonic vibrations. The entropy of modes under about 100 cm⁻¹ is damped by Grimme's formula. Only one conformer counts, so entropies and free energies of floppy molecules are rough. All the methods share these terms, and the spin–orbit shift.", "charges_and_bond_orders": "Intrinsic charges and spin populations come from the DFT code's own form of intrinsic atomic orbitals, and bond orders are Wiberg–Mayer indices in similar orbitals.", "spin_orbit_coupling": "Its shift is that of self-consistent two-component PBE0, in a triple-zeta basis with spin–orbit core potentials on heavy atoms. A light degenerate radical has its first-order lowering instead, and a free F, Cl or Br atom has its hydride's shift plus that lowering (an atom's from the DFT code's built-in PBE atom)."}, "check_against_measurements": "This reaction counts as unchecked, as the check had too few cases like it. On 25 measured binding enthalpies of neutral ligands (mostly CO on transition metals, and amines and ethers on group 13), ωB97M-V is off by a mean of 13 kJ/mol (12%), and misses the marks that were set beforehand.", "check_of_the_search": "Of 139 random reactions that were searched again, with 2.5 times the effort and other random starts, 0 of 263 species and 2 of 32 saddles came out over 4 kJ/mol lower. The largest fall in a barrier was 41 kJ/mol (13%). The reaction enthalpies moved by a mean of 0.1 kJ/mol (0.04%). That leaves out 1 whose repeat hadn't ended.", "products_less_reactants": {"enthalpy_at_298_K_kJ_per_mol": {"ωB97M-V": 14.8, "PBE0-D3(BJ)": 15.7, "r²SCAN-D4": 11.1, "ωB97M(2)": 13.4, "CCSD(T)": 15.1}, "agreement": "The 5 values agree on its sign. They span 5 kJ/mol, or 31% of ωB97M-V's.", "its_parts_kJ_per_mol": {"ωB97M-V electronic energy": 20.3, "spin–orbit shift": 0.0, "PBE0-D3(BJ) zero-point energy": -4.7, "heating to 298 K": -0.9}, "PBE0-D3(BJ)_entropy_at_298_K_J_per_mol_K": 134, "ωB97M-V_Gibbs_energy_at_1_bar_kJ_per_mol": {"298 K": -25, "500 K": -54, "700 K": -83}, "D3(BJ)_dispersion's_part_of_PBE0's_value_kJ_per_mol": 19.8}, "the_broken_bond_in_PBE0-D3(BJ)": {"ligand": "AsH3", "binds": "not bonded to the centre", "distances_Å": {"Hf–As": 3.982}, "bond_order": 0.02, "ligand's_intrinsic_charge_e": 0.0, "ligand's_Bader_charge_e": 0.0, "electronic_energy_to_part_the_unrelaxed_fragments_kJ_per_mol": 24, "their_relaxation_afterwards_kJ_per_mol": {"the rest": -2, "the ligand": 0}}, "ceilings_on_the_rate": {"method": "A rough ceiling, as no path was searched: the equilibrium constant, times the rate at which the two products would rejoin if every collision of hard spheres 5 Å across did so, and at most kT/h. A barrier to rejoining, a change of spin or the need to line up makes the real rate lower, perhaps by powers of ten. It's the forward rate alone, in the high-pressure limit, so a small molecule at a reactor's pressure can be far slower, and a surface far faster. The rates aren't checked against measurements, and an error of 10 kJ/mol changes one 8-fold at 300 °C. The methods share their entropies, whose error can be tenfold too, and isn't in the spread.", "200 °C": "In every method it's at the cap that kT/h sets, 10^13.0 per s, so the energies don't limit it.", "300 °C": "In every method it's at the cap that kT/h sets, 10^13.1 per s, so the energies don't limit it.", "400 °C": "In every method it's at the cap that kT/h sets, 10^13.1 per s, so the energies don't limit it."}, "species": [{"species": "Hf(NMe2)4(AsH3)", "name": "(arsine)tetrakis(dimethylamido)hafnium", "formula": "C8H27AsHfN4", "spin": "singlet", "starts_relaxed": {"by the learned potential": 48, "by DFT, until clearly higher": 4}, "in_PBE0-D3(BJ)": {"bonds_to_the_centre": [{"ligand": "NMe2", "count": 2, "distances_Å": {"Hf–N": 2.026}, "bond_order": 0.99, "relaxed_force_constant_N_per_m": 302, "ligand's_intrinsic_charge_e": -0.32}, {"ligand": "NMe2", "count": 2, "distances_Å": {"Hf–N": 2.049}, "bond_order": 0.91, "relaxed_force_constant_N_per_m": 276, "ligand's_intrinsic_charge_e": -0.36}, {"ligand": "AsH3", "count": 1, "binds": "not bonded to the centre", "distances_Å": {"Hf–As": 3.982}, "bond_order": 0.02, "ligand's_intrinsic_charge_e": 0.0}], "angles_degrees": {"N–Hf–N": [106, 109, 110, 111, 114]}, "centre's_charge_e": {"intrinsic": 1.37, "Bader": 2.45}, "dipole_moment_D": 0.16, "highest_filled_level_eV": -5.81, "orbital_gap_eV": 5.42, "zero_point_energy_kJ_per_mol": 913.6, "entropy_at_298_K_J_per_mol_K": 720, "strongest_harmonic_infrared_bands_[cm⁻¹,km/mol]": [[989, 495], [2179, 189], [2959, 442], [2966, 478], [2993, 341]], "atoms_Å": "Hf 0.000 0.000 0.000; C 1.096 -1.920 -1.985; N 0.064 -0.928 -1.800; C -0.768 -0.774 -2.964; H 0.676 -2.913 -2.202; H 1.714 -2.023 -1.085; H 1.772 -1.661 -2.812; H -1.275 -1.714 -3.227; H -1.534 -0.018 -2.788; H -0.184 -0.466 -3.843; C -2.880 1.025 0.447; N -1.542 1.325 0.003; C -1.410 2.701 -0.409; H -2.955 -0.013 0.780; H -3.618 1.174 -0.354; H -3.184 1.667 1.288; H -1.669 3.397 0.404; H -0.383 2.918 -0.715; H -2.068 2.938 -1.258; C -0.502 -0.985 2.858; N -0.423 -1.364 1.470; C -0.786 -2.744 1.272; H -0.226 0.064 2.999; H -1.520 -1.110 3.257; H 0.169 -1.585 3.491; H -1.814 -2.947 1.609; H -0.726 -3.015 0.216; H -0.127 -3.426 1.830; C 2.903 1.105 -0.446; N 1.696 1.093 0.337; C 1.800 1.940 1.497; H 3.770 0.742 0.128; H 2.802 0.468 -1.328; H 3.151 2.118 -0.795; H 0.861 1.958 2.059; H 2.027 2.981 1.221; H 2.592 1.609 2.187; As 3.001 -2.000 1.688; H 2.157 -2.832 2.634; H 4.290 -2.474 2.346; H 2.924 -0.781 2.585"}}, {"species": "Hf(NMe2)4", "name": "tetrakis(dimethylamido)hafnium (TDMAH)", "formula": "C8H24HfN4", "spin": "singlet", "starts_relaxed": {"by the learned potential": 32, "by DFT, until clearly higher": 2}, "in_PBE0-D3(BJ)": {"bonds_to_the_centre": [{"ligand": "NMe2", "count": 4, "distances_Å": {"Hf–N": 2.037}, "bond_order": 0.95, "relaxed_force_constant_N_per_m": 295, "ligand's_intrinsic_charge_e": -0.35}], "angles_degrees": {"N–Hf–N": [109, 110]}, "centre's_charge_e": {"intrinsic": 1.38, "Bader": 2.45}, "dipole_moment_D": 0.01, "highest_filled_level_eV": -5.77, "orbital_gap_eV": 5.47, "zero_point_energy_kJ_per_mol": 851.6, "entropy_at_298_K_J_per_mol_K": 632, "strongest_harmonic_infrared_bands_[cm⁻¹,km/mol]": [[989, 544], [1214, 177], [1290, 211], [2962, 997], [2994, 418]], "atoms_Å": "Hf 0.000 0.000 0.000; C -2.978 0.730 -0.700; N -1.653 0.371 -1.131; C -1.562 0.243 -2.564; H -3.298 1.694 -1.122; H -3.725 -0.018 -1.006; H -3.022 0.812 0.388; H -2.258 -0.514 -2.956; H -0.553 -0.059 -2.868; H -1.789 1.190 -3.077; C 2.290 -1.946 -0.928; N 0.897 -1.706 -0.658; C 0.079 -2.859 -0.944; H 2.461 -2.215 -1.982; H 2.885 -1.056 -0.715; H 2.688 -2.770 -0.318; H -0.980 -2.644 -0.759; H 0.353 -3.722 -0.319; H 0.166 -3.176 -1.994; C 2.376 1.677 0.791; N 1.301 1.558 -0.163; C 1.300 2.635 -1.117; H 2.343 0.863 1.524; H 2.324 2.622 1.354; H 3.363 1.642 0.306; H 0.472 2.526 -1.822; H 1.192 3.615 -0.628; H 2.233 2.668 -1.699; C -0.897 0.944 2.714; N -0.543 -0.226 1.950; C -0.604 -1.430 2.736; H -0.818 1.850 2.104; H -1.929 0.893 3.092; H -0.238 1.082 3.585; H -0.325 -2.298 2.136; H 0.078 -1.389 3.599; H -1.614 -1.607 3.134"}}, {"species": "AsH3", "name": "arsine", "formula": "H3As", "smiles": "[AsH3]", "spin": "singlet"}], "notes_on_the_results": {"remarks": ["In the lowest form found, AsH3 is only loosely held, over 1.3 times the sum of the covalent radii from the centre."]}, "run_times": ["search over shapes, conformers and spins, with the learned potential OrbMol-v2, 3 runs (4 to 41 atoms): 18 to 1,292 s each on 4 vCPUs (AMD EPYC).", "PBE0-D3(BJ) relaxations and vibrations, in the DFT code, 2 runs (37 to 41 atoms): 608 to 2,887 s each on 16 vCPUs (AMD EPYC).", "single points in four functionals, with PBE0's charges and bond orders, in the DFT code, 2 runs (37 to 41 atoms): 178 to 435 s each on 16 vCPUs (AMD EPYC).", "PBE0-D3(BJ) relaxations and vibrations, in the DFT code (4 atoms): 25 s on 4 vCPUs (AMD EPYC).", "single points in four functionals, with PBE0's charges and bond orders, in the DFT code (4 atoms): 11 s on 4 vCPUs (AMD EPYC).", "PBE0 single points without and with spin–orbit coupling, in the DFT code, 2 runs (37 to 41 atoms): 15 to 33 s each on 16 vCPUs (AMD EPYC).", "CCSD(T) in a triple-zeta basis, and MP2 in a quadruple-zeta one, in the DFT code (41 atoms): 185 s on one H200.", "CCSD(T) in a triple-zeta basis, and MP2 in a quadruple-zeta one, in the DFT code (37 atoms): 112 s on one H100.", "PBE0 single points without and with spin–orbit coupling, in the DFT code (4 atoms): 3 s on 4 vCPUs (AMD EPYC).", "CCSD(T) in a triple-zeta basis, and MP2 in a quadruple-zeta one, in the DFT code (4 atoms): 5 s on 4 vCPUs (AMD EPYC).", "PBE0-D3(BJ) single points of the two unrelaxed fragments, in the DFT code (37 atoms): 42 s on 16 vCPUs (AMD EPYC)."]}